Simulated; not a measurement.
{"formula": "NaNb6O15F", "space_group": "Amm2", "property": "surface energy and band edges", "of": {"face": "(0 0 1)", "terminations": ["Na, with 2 O at 0.76 Å beneath it as cut", "O, with Nb2O4 at 0.72 Å beneath it as cut"]}, "method": {"name": "r²SCAN on a slab", "program": "dft"}, "notes": ["The cut breaks 12.4 Na–O (2.68 to 2.73 Å) and 7.5 Nb–O (2.01 to 2.13 Å) bonds per nm², for the two new faces together.", "The slab's two sides differ, so its energy and stress are their means, and any pair of numbers is in the order of the terminations.", "The slab is bare and stoichiometric. A learned potential (PET-OMat) chose its cut.", "The remaining notes are on the crystal's structure and ground state.", "The gap in r²SCAN is typically 20 to 30% too narrow, by our tests."], "caution": "Some of these results are doubtful; see the notes after them.", "structure": {"cell": {"a": 3.891, "b": 10.347, "c": 14.726}, "sites": [["Na", "2a", 0, 0, 0], ["Nb", "2b", 0.5, 0, 0.1862], ["Nb", "2b", 0.5, 0, 0.4052], ["Nb", "4e", 0.5, 0.1794, 0.8471], ["Nb", "4e", 0.5, 0.1836, 0.593], ["O", "2a", 0, 0, 0.1822], ["O", "2b", 0.5, 0, 0.5417], ["O", "2b", 0.5, 0, 0.8917], ["O", "4d", 0, 0.1759, 0.5888], ["O", "4d", 0, 0.1767, 0.8647], ["O", "4e", 0.5, 0.1187, 0.2954], ["O", "4e", 0.5, 0.1325, 0.0906], ["O", "4e", 0.5, 0.1497, 0.7214], ["O", "4e", 0.5, 0.187, 0.4485], ["F", "2a", 0, 0, 0.4048]], "relaxed_in": "r²SCAN", "starting_structure": "a calculated one from the Materials Project", "slab": {"atoms": 69, "thickness_A": 22.1, "surface_cell": {"a": 3.89, "b": 10.35, "gamma": 90.0}}}, "values": {"mean_surface_energy_J_per_m2": null, "ionisation_energy_eV": null, "electron_affinity_eV": null}, "ground_state": {"method": "r²SCAN", "program": "dft", "energy_above_hull_meV_per_atom": 54, "magnetic_order": "none"}, "notes_on_the_results": {"notes": ["As cut, the slab has an electric field inside, from a polar cut or from charge that passes between its sides, and it wasn't relaxed. Another termination of this face needn't have one. Such a field tilts a slab's levels, and makes its energy depend on its thickness. So its figures are unreliable, and none is given as a value."], "on_the_method": {"known_error": "None applies, since it gives no value."}}, "run_times": {"this_property": ["The learned potential PET-OMat, first guess at the structure, which DFT may not use (23 atoms): 8 s on 4 vCPUs (AMD EPYC).", "The learned potential PET-OMat, screening and relaxations of candidate slabs, 5 runs (at most 128 atoms): from 2.0 min (1 face) to 12 min (12 faces) on 16 vCPUs, summing to 24 min.", "r²SCAN single point, 33 runs: from 14 s (46 atoms, 30 k-points) to 14 min (138 atoms, 42 k-points, cell with vacuum) on 16 vCPUs, summing to 2.0 h.", "r²SCAN single point, 8 runs: from 34 s (23 atoms, 48 k-points) to 66 s (46 atoms, 3×3×3 k-mesh) on 4 vCPUs (Intel Xeon), summing to 6.0 min.", "r²SCAN relaxation in a fixed cell, 4 runs (cell with vacuum): from 61 s (46 atoms, 10 k-points, 8 steps) to 3.6 min (115 atoms, 5 k-points, 12 steps) on 16 vCPUs (Intel Xeon), summing to 7.2 min.", "r²SCAN single point with band energies, 2 runs (12 k-points, bands at 21 k-points, cell with vacuum): 88 s (69 atoms) and 5.0 min (115 atoms) on 16 vCPUs (Intel Xeon).", "r²SCAN single point with band energies, 2 runs (23 atoms, bands at 1 k-point): 18 s (32 k-points) and 28 s (54 k-points) on 4 vCPUs (Intel Xeon).", "HSE06 single point with band energies (23 atoms, 54 k-points, bands at 2 k-points): 71 s on 16 vCPUs (Intel Xeon).", "HSE06 single point (46 atoms, 4 k-points, cell with vacuum): 91 s on 16 vCPUs (Intel Xeon).", "Together these used 43 vCPU-hours.", "These runs were for 11 cuts of its faces together."]}}